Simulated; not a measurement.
{"formula": "Ba3Cu3Si2", "space_group": "R-3m", "property": "plasma frequency and Fermi velocity", "method": {"name": "r²SCAN", "program": "The DFT code and BoltzTraP2 26.3.1", "known_error": "In our tests on 28 metals, its plasma frequencies missed the measured ones by 13% in the median and were mostly too high, most of all in the magnets Fe and FeSn, at 1.7 and 2.6 times the measured."}, "notes": ["BoltzTraP2 interpolated the bands from 299 irreducible k-points. The sums over the Fermi surface are at 300 K, without spin–orbit coupling. The plasma frequency is Drude's, unscreened. All electrons are taken to have one mean free path λ, which isn't calculated. Correlations that make electrons heavier are left out."], "values": {"plasma_frequency_eV": 3.08, "rms_fermi_velocity_1e5_m_per_s": 4.61, "resistivity_times_mean_free_path_1e-16_ohm_m2": 25.5, "lowest_plasma_frequency_eV": 2.91, "highest_plasma_frequency_eV": 3.4, "resistivity_times_mean_free_path_along_best_axis_1e-16_ohm_m2": 20.8, "resistivity_times_mean_free_path_along_worst_axis_1e-16_ohm_m2": 28.7}, "structure": {"cell": {"a": 5.808, "c": 20.339}, "sites": [["Ba", "3a", 0, 0, 0], ["Ba", "6c", 0, 0, 0.4139], ["Cu", "9d", 0.5, 0, 0.5], ["Si", "6c", 0, 0, 0.248]], "relaxed_in": "r²SCAN", "starting_structure": "a calculated one, made by putting other elements into a structure from the Materials Project or the Crystallography Open Database and relaxing it with the learned potential PET-OMat"}, "ground_state": {"method": "r²SCAN", "program": "dft", "energy_above_hull_meV_per_atom": 23, "magnetic_order": "none"}, "notes_on_the_results": {"notes": ["The plasma frequency is 2.91 eV in the ab plane and 3.40 along c, with a root mean square of 3.08. On their own k-mesh, these sums have 0.42 states per eV and atom at the Fermi level.", "The resistivity times λ is 28.7 × 10⁻¹⁶ Ω m² in the ab plane and 20.8 along c, with a harmonic mean of 25.5."]}, "run_times": {"this_property": ["r²SCAN single point with band energies (8 atoms, 245 k-points, bands at 49 k-points): 16 s on 4 vCPUs (AMD EPYC).", "r²SCAN single point with band energies, 4 runs (8 atoms, 245 k-points): from 10 s (bands at 144 k-points) to 16 s (bands at 320 k-points) on 16 vCPUs (AMD EPYC), summing to 55 s.", "BoltzTraP2, band interpolation and Boltzmann transport, 3 runs (8 atoms, 3 bands): from 4 s (49 irreducible k-points) to 4 s (299 irreducible k-points) on 4 vCPUs (AMD EPYC), summing to 12 s.", "Together these used 17 vCPU-minutes."]}}